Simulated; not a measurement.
{"material": "amorphous Al₀.₉La₀.₁O₁.₅ on 4H-SiC", "family": "amorphous insulators on GaN and silicon carbide", "design": {"channel": "4H-SiC", "host": "Al", "guest": "La", "share": 0.1, "nitrogen": 0}, "what": "one periodic stack of amorphous Al₀.₉La₀.₁O₁.₅ and 4H-SiC(0001), with two interfaces", "formula": "Al40La4C120H24O78Si120", "method": "Quenched from the melt with the learned potential PET-MAD, and partly relaxed in r²SCAN with the channel's inner planes held. The barriers use this stack's line-up, HSE06 edges for the channel, and dielectric-dependent PBE0 edges for the vibrating glass. The channel is two mirrored halves, whose backs are capped with hydrogen and face each other across a gap.", "check_against_measurements": {"summary": "Barriers for holes were compared with 18 photoemission values from three groups, mostly of simple oxides on GaN. A change of insulator within one group's values was 0.63 eV off, against 1.03 eV for predicting no change, but among the metal oxides alone it was hardly better than predicting no change. Barriers for electrons failed the same check (1.6 eV off, no better than no change), and oxynitrides, the interface's own dipole and the other properties are unchecked.", "properties": {"barrier for holes": {"bar": "missed, with an error in a change of 0.63 eV, where 0.5 was allowed and predicting no change gives 1.03", "least_change_taken_as_resolved": "0.65 eV"}}, "failed": {"barrier for electrons": "an error in a change of 1.63 eV, against a bar of 0.50 and 1.60 for predicting no change"}}, "known_limit": "Against 12 measured cases on GaN and SiC, ten of this method's conduction edges were within about 0.8 eV, as often high as low. MgO's was about 3 eV too low, and that of an oxide of Al and Ti 1.5 eV too high. So a change in the barrier for electrons between insulators was no better than predicting none.", "caveats": ["By our own rule, a cell is partly crystallised if its cations' strongest Bragg peak is over half a perfect crystal's. Glassy ones have 0.15 to 0.4 of it, and some lie between.", "The hybrid's gaps of these glasses can miss those of real films by about 2 eV either way. Silica's is 9.9 eV against a measured 8.9 (Afanas'ev and Stesmans, 2000), and MgO's barriers on GaN are 2.3 eV for holes and 0.1 for electrons, against a measured 1.2 and 2.8 (Supardan and colleagues, 2019)."], "against_photoemission": "This very pair wasn't compared. In the check's Al₂O₃ on 4H-SiC, the insulator's conduction edge over the channel's valence edge is 0.82 eV below one group's measured value, and the barrier for holes is 0.71 eV above one group's measured value. This design may miss by another amount.", "quench_ps": 13.8, "partly_crystallised": false, "strongest_bragg_peak_of_the_cations": 0.192, "barriers_ev": {"electrons": 0.669, "holes": 3.268}, "r2scan_gap_at_one_k_point_ev": 2.991, "largest_force_left_ev_angstrom": 0.035, "structure_from_learned_potential": {"lattice_angstrom": [[9.228, 5.328, 0.0], [-9.228, 5.328, 0.0], [0.0, 0.0, 44.503]], "sites_fractional": [["Si", 0.9918, 0.4969, 0.6133], ["Si", 0.16, 0.8352, 0.6149], ["Si", 0.9951, 0.9987, 0.6159], ["Si", 0.1627, 0.3377, 0.6162], ["Si", 0.3274, 0.6656, 0.6152], ["Si", 0.3348, 0.1732, 0.6178], ["Si", 0.4946, 0.5008, 0.6168], ["Si", 0.659, 0.8271, 0.6176], ["Si", 0.4969, 0.0089, 0.618], ["Si", 0.6688, 0.3373, 0.613], ["Si", 0.8295, 0.667, 0.6157], ["Si", 0.8292, 0.165, 0.6157], ["C", 0.1619, 0.6671, 0.6019], ["C", 0.3296, 0.0034, 0.6027], ["C", 0.1651, 0.1693, 0.6038], ["C", 0.3303, 0.5012, 0.6012], ["C", 0.4952, 0.837, 0.6037], ["C", 0.4988, 0.3363, 0.602], ["C", 0.6618, 0.6642, 0.6019], ["C", 0.8274, 0.9968, 0.6028], ["C", 0.6639, 0.1666, 0.6012], ["C", 0.8314, 0.5034, 0.6001], ["C", 0.9955, 0.8341, 0.6007], ["C", 0.9959, 0.3315, 0.6006], ["Si", 0.1661, 0.6668, 0.559], ["Si", 0.333, 0.0011, 0.5597], ["Si", 0.1667, 0.1671, 0.56], ["Si", 0.3331, 0.5003, 0.5591], ["Si", 0.4994, 0.8345, 0.5601], ["Si", 0.4995, 0.334, 0.5593], ["Si", 0.6656, 0.666, 0.5595], ["Si", 0.8319, 0.9989, 0.5597], ["Si", 0.6659, 0.1658, 0.559], ["Si", 0.833, 0.5008, 0.5583], ["Si", 0.9991, 0.8336, 0.5589], ["Si", 0.9994, 0.3326, 0.5588], ["C", 0.1667, 0.5, 0.5452], ["C", 0.3333, 0.8333, 0.5452], ["C", 0.1667, 1.0, 0.5452], ["C", 0.3333, 0.3333, 0.5452], ["C", 0.5, 0.6667, 0.5452], ["C", 0.5, 0.1667, 0.5452], ["C", 0.6667, 0.5, 0.5452], ["C", 0.8333, 0.8333, 0.5452], ["C", 0.6667, 1.0, 0.5452], ["C", 0.8333, 0.3333, 0.5452], ["C", 0.0, 0.6667, 0.5452], ["C", 0.0, 0.1667, 0.5452], ["Si", 0.1667, 0.5, 0.5026], ["Si", 0.3333, 0.8333, 0.5026], ["Si", 0.1667, 1.0, 0.5026], ["Si", 0.3333, 0.3333, 0.5026], ["Si", 0.5, 0.6667, 0.5026], ["Si", 0.5, 0.1667, 0.5026], ["Si", 0.6667, 0.5, 0.5026], ["Si", 0.8333, 0.8333, 0.5026], ["Si", 0.6667, 1.0, 0.5026], ["Si", 0.8333, 0.3333, 0.5026], ["Si", 0.0, 0.6667, 0.5026], ["Si", 0.0, 0.1667, 0.5026], ["C", 0.1667, 0.6667, 0.4885], ["C", 0.3333, 0.0, 0.4885], ["C", 0.1667, 0.1667, 0.4885], ["C", 0.3333, 0.5, 0.4885], ["C", 0.5, 0.8333, 0.4885], ["C", 0.5, 0.3333, 0.4885], ["C", 0.6667, 0.6667, 0.4885], ["C", 0.8333, 0.0, 0.4885], ["C", 0.6667, 0.1667, 0.4885], ["C", 0.8333, 0.5, 0.4885], ["C", 0.0, 0.8333, 0.4885], ["C", 0.0, 0.3333, 0.4885], ["Si", 0.1667, 0.6667, 0.446], ["Si", 0.3333, 0.0, 0.446], ["Si", 0.1667, 0.1667, 0.446], ["Si", 0.3333, 0.5, 0.446], ["Si", 0.5, 0.8333, 0.446], ["Si", 0.5, 0.3333, 0.446], ["Si", 0.6667, 0.6667, 0.446], ["Si", 0.8333, 0.0, 0.446], ["Si", 0.6667, 0.1667, 0.446], ["Si", 0.8333, 0.5, 0.446], ["Si", 0.0, 0.8333, 0.446], ["Si", 0.0, 0.3333, 0.446], ["C", 1.0, 0.5, 0.432], ["C", 0.1667, 0.8333, 0.432], ["C", 0.0, 0.0, 0.432], ["C", 0.1667, 0.3333, 0.432], ["C", 0.3333, 0.6667, 0.432], ["C", 0.3333, 0.1667, 0.432], ["C", 0.5, 0.5, 0.432], ["C", 0.6667, 0.8333, 0.432], ["C", 0.5, 1.0, 0.432], ["C", 0.6667, 0.3333, 0.432], ["C", 0.8333, 0.6667, 0.432], ["C", 0.8333, 0.1667, 0.432], ["Si", 1.0, 0.5, 0.3895], ["Si", 0.1667, 0.8333, 0.3895], ["Si", 0.0, 0.0, 0.3895], ["Si", 0.1667, 0.3333, 0.3895], ["Si", 0.3333, 0.6667, 0.3895], ["Si", 0.3333, 0.1667, 0.3895], ["Si", 0.5, 0.5, 0.3895], ["Si", 0.6667, 0.8333, 0.3895], ["Si", 0.5, 1.0, 0.3895], ["Si", 0.6667, 0.3333, 0.3895], ["Si", 0.8333, 0.6667, 0.3895], ["Si", 0.8333, 0.1667, 0.3895], ["C", 0.1667, 0.6667, 0.3753], ["C", 0.3333, 0.0, 0.3753], ["C", 0.1667, 0.1667, 0.3753], ["C", 0.3333, 0.5, 0.3753], ["C", 0.5, 0.8333, 0.3753], ["C", 0.5, 0.3333, 0.3753], ["C", 0.6667, 0.6667, 0.3753], ["C", 0.8333, 0.0, 0.3753], ["C", 0.6667, 0.1667, 0.3753], ["C", 0.8333, 0.5, 0.3753], ["C", 0.0, 0.8333, 0.3753], ["C", 0.0, 0.3333, 0.3753], ["H", 0.1667, 0.6667, 0.3513], ["H", 0.3333, 0.0, 0.3513], ["H", 0.1667, 0.1667, 0.3513], ["H", 0.3333, 0.5, 0.3513], ["H", 0.5, 0.8333, 0.3513], ["H", 0.5, 0.3333, 0.3513], ["H", 0.6667, 0.6667, 0.3513], ["H", 0.8333, 0.0, 0.3513], ["H", 0.6667, 0.1667, 0.3513], ["H", 0.8333, 0.5, 0.3513], ["H", 0.0, 0.8333, 0.3513], ["H", 0.0, 0.3333, 0.3513], ["Si", 0.0025, 0.4966, 0.9986], ["Si", 0.1658, 0.8409, 0.9986], ["Si", 0.0004, 0.0016, 0.0014], ["Si", 0.1772, 0.3366, 0.9995], ["Si", 0.3334, 0.6695, 0.0004], ["Si", 0.3379, 0.1684, 0.0014], ["Si", 0.5049, 0.5086, 0.9985], ["Si", 0.6711, 0.8413, 0.9984], ["Si", 0.5004, 0.0027, 0.0001], ["Si", 0.6733, 0.3332, 0.9997], ["Si", 0.8389, 0.6719, 0.9979], ["Si", 0.8385, 0.1678, 0.0037], ["C", 0.1657, 0.6704, 0.0124], ["C", 0.3344, 0.0013, 0.0146], ["C", 0.1705, 0.1682, 0.014], ["C", 0.3382, 0.5046, 0.0142], ["C", 0.5017, 0.8363, 0.0132], ["C", 0.5063, 0.3392, 0.0127], ["C", 0.671, 0.6721, 0.0124], ["C", 0.8354, 0.0007, 0.0157], ["C", 0.6687, 0.1676, 0.0149], ["C", 0.8366, 0.5019, 0.0127], ["C", 0.0009, 0.8356, 0.0143], ["C", 0.0084, 0.3355, 0.0146], ["Si", 0.166, 0.6674, 0.0558], ["Si", 0.333, 0.9996, 0.0568], ["Si", 0.1671, 0.167, 0.0567], ["Si", 0.3343, 0.5008, 0.0565], ["Si", 0.5005, 0.8338, 0.0562], ["Si", 0.5017, 0.3351, 0.0562], ["Si", 0.6674, 0.6677, 0.0557], ["Si", 0.8333, 0.9993, 0.0573], ["Si", 0.6664, 0.1668, 0.057], ["Si", 0.8338, 0.5004, 0.0559], ["Si", 0.9999, 0.8332, 0.0565], ["Si", 0.0023, 0.3343, 0.0568], ["C", 0.1667, 0.5, 0.0706], ["C", 0.3333, 0.8333, 0.0706], ["C", 0.1667, 1.0, 0.0706], ["C", 0.3333, 0.3333, 0.0706], ["C", 0.5, 0.6667, 0.0706], ["C", 0.5, 0.1667, 0.0706], ["C", 0.6667, 0.5, 0.0706], ["C", 0.8333, 0.8333, 0.0706], ["C", 0.6667, 1.0, 0.0706], ["C", 0.8333, 0.3333, 0.0706], ["C", 0.0, 0.6667, 0.0706], ["C", 0.0, 0.1667, 0.0706], ["Si", 0.1667, 0.5, 0.1132], ["Si", 0.3333, 0.8333, 0.1132], ["Si", 0.1667, 1.0, 0.1132], ["Si", 0.3333, 0.3333, 0.1132], ["Si", 0.5, 0.6667, 0.1132], ["Si", 0.5, 0.1667, 0.1132], ["Si", 0.6667, 0.5, 0.1132], ["Si", 0.8333, 0.8333, 0.1132], ["Si", 0.6667, 1.0, 0.1132], ["Si", 0.8333, 0.3333, 0.1132], ["Si", 0.0, 0.6667, 0.1132], ["Si", 0.0, 0.1667, 0.1132], ["C", 0.1667, 0.6667, 0.1273], ["C", 0.3333, 0.0, 0.1273], ["C", 0.1667, 0.1667, 0.1273], ["C", 0.3333, 0.5, 0.1273], ["C", 0.5, 0.8333, 0.1273], ["C", 0.5, 0.3333, 0.1273], ["C", 0.6667, 0.6667, 0.1273], ["C", 0.8333, 0.0, 0.1273], ["C", 0.6667, 0.1667, 0.1273], ["C", 0.8333, 0.5, 0.1273], ["C", 0.0, 0.8333, 0.1273], ["C", 0.0, 0.3333, 0.1273], ["Si", 0.1667, 0.6667, 0.1697], ["Si", 0.3333, 0.0, 0.1697], ["Si", 0.1667, 0.1667, 0.1697], ["Si", 0.3333, 0.5, 0.1697], ["Si", 0.5, 0.8333, 0.1697], ["Si", 0.5, 0.3333, 0.1697], ["Si", 0.6667, 0.6667, 0.1697], ["Si", 0.8333, 0.0, 0.1697], ["Si", 0.6667, 0.1667, 0.1697], ["Si", 0.8333, 0.5, 0.1697], ["Si", 0.0, 0.8333, 0.1697], ["Si", 0.0, 0.3333, 0.1697], ["C", 1.0, 0.5, 0.1838], ["C", 0.1667, 0.8333, 0.1838], ["C", 0.0, 0.0, 0.1838], ["C", 0.1667, 0.3333, 0.1838], ["C", 0.3333, 0.6667, 0.1838], ["C", 0.3333, 0.1667, 0.1838], ["C", 0.5, 0.5, 0.1838], ["C", 0.6667, 0.8333, 0.1838], ["C", 0.5, 1.0, 0.1838], ["C", 0.6667, 0.3333, 0.1838], ["C", 0.8333, 0.6667, 0.1838], ["C", 0.8333, 0.1667, 0.1838], ["Si", 1.0, 0.5, 0.2263], ["Si", 0.1667, 0.8333, 0.2263], ["Si", 0.0, 0.0, 0.2263], ["Si", 0.1667, 0.3333, 0.2263], ["Si", 0.3333, 0.6667, 0.2263], ["Si", 0.3333, 0.1667, 0.2263], ["Si", 0.5, 0.5, 0.2263], ["Si", 0.6667, 0.8333, 0.2263], ["Si", 0.5, 1.0, 0.2263], ["Si", 0.6667, 0.3333, 0.2263], ["Si", 0.8333, 0.6667, 0.2263], ["Si", 0.8333, 0.1667, 0.2263], ["C", 0.1667, 0.6667, 0.2405], ["C", 0.3333, 0.0, 0.2405], ["C", 0.1667, 0.1667, 0.2405], ["C", 0.3333, 0.5, 0.2405], ["C", 0.5, 0.8333, 0.2405], ["C", 0.5, 0.3333, 0.2405], ["C", 0.6667, 0.6667, 0.2405], ["C", 0.8333, 0.0, 0.2405], ["C", 0.6667, 0.1667, 0.2405], ["C", 0.8333, 0.5, 0.2405], ["C", 0.0, 0.8333, 0.2405], ["C", 0.0, 0.3333, 0.2405], ["H", 0.1667, 0.6667, 0.2645], ["H", 0.3333, 0.0, 0.2645], ["H", 0.1667, 0.1667, 0.2645], ["H", 0.3333, 0.5, 0.2645], ["H", 0.5, 0.8333, 0.2645], ["H", 0.5, 0.3333, 0.2645], ["H", 0.6667, 0.6667, 0.2645], ["H", 0.8333, 0.0, 0.2645], ["H", 0.6667, 0.1667, 0.2645], ["H", 0.8333, 0.5, 0.2645], ["H", 0.0, 0.8333, 0.2645], ["H", 0.0, 0.3333, 0.2645], ["O", 0.3888, 0.5232, 0.7042], ["La", 0.9838, 0.1216, 0.6973], ["Al", 0.4844, 0.7513, 0.7931], ["Al", 0.1597, 0.5283, 0.7849], ["O", 0.99, 0.0013, 0.9644], ["O", 0.7543, 0.5698, 0.8119], ["O", 0.8274, 0.1148, 0.8015], ["O", 0.0529, 0.3901, 0.8116], ["Al", 0.0383, 0.9455, 0.8242], ["Al", 0.0978, 0.7872, 0.8662], ["O", 0.6572, 0.4787, 0.7589], ["O", 0.1825, 0.9087, 0.7601], ["O", 0.1214, 0.4816, 0.8763], ["O", 0.1609, 0.3557, 0.6529], ["O", 0.4976, 0.1286, 0.8458], ["Al", 0.3564, 0.5379, 0.9424], ["O", 0.99, 0.4633, 0.9629], ["O", 0.1419, 0.6238, 0.6981], ["Al", 0.353, 0.1552, 0.8284], ["O", 0.4597, 0.3308, 0.8117], ["Al", 0.7327, 0.9476, 0.823], ["O", 0.483, 0.3053, 0.9198], ["Al", 0.873, 0.1501, 0.8782], ["O", 0.055, 0.2012, 0.8666], ["O", 0.8794, 0.9052, 0.9157], ["O", 0.8294, 0.1711, 0.6524], ["Al", 0.8236, 0.3131, 0.6723], ["O", 0.287, 0.8385, 0.8641], ["O", 0.6924, 0.8593, 0.7836], ["O", 0.1437, 0.8358, 0.6518], ["O", 0.7691, 0.3559, 0.7947], ["O", 0.8496, 0.8655, 0.8221], ["O", 0.517, 0.2123, 0.7604], ["Al", 0.1763, 0.7916, 0.7927], ["O", 0.0408, 0.6107, 0.7804], ["Al", 0.3677, 0.3551, 0.6852], ["O", 0.3123, 0.647, 0.653], ["Al", 0.7399, 0.7169, 0.7952], ["Al", 0.4799, 0.666, 0.674], ["O", 0.4934, 0.0868, 0.9078], ["Al", 0.2999, 0.2631, 0.9359], ["O", 0.328, 0.1947, 0.8668], ["Al", 0.9846, 0.8257, 0.6687], ["O", 0.6357, 0.7951, 0.6531], ["O", 0.5504, 0.6385, 0.8098], ["O", 0.2079, 0.2351, 0.7038], ["Al", 0.6023, 0.3527, 0.7884], ["O", 0.152, 0.4886, 0.746], ["Al", 0.8539, 0.5558, 0.7714], ["O", 0.6788, 0.2423, 0.6998], ["O", 0.8411, 0.163, 0.967], ["O", 0.3279, 0.6621, 0.9635], ["Al", 0.3795, 0.0323, 0.7637], ["O", 0.5433, 0.888, 0.8239], ["O", 0.6866, 0.8694, 0.9623], ["Al", 0.3044, 0.5195, 0.8843], ["Al", 0.4046, 0.4622, 0.8124], ["Al", 0.7617, 0.5552, 0.851], ["O", 0.8797, 0.7419, 0.7675], ["Al", 0.1335, 0.4942, 0.6706], ["O", 0.1606, 0.8644, 0.962], ["Al", 0.8409, 0.0117, 0.9437], ["O", 0.3652, 0.2014, 0.6547], ["O", 0.3526, 0.1737, 0.9644], ["O", 0.3016, 0.4004, 0.9116], ["O", 0.9898, 0.9827, 0.6528], ["O", 0.4863, 0.807, 0.6964], ["Al", 0.824, 0.0213, 0.7657], ["Al", 0.0461, 0.9048, 0.9353], ["Al", 0.02, 0.4921, 0.7235], ["O", 0.6859, 0.3391, 0.6497], ["O", 0.0188, 0.8665, 0.7065], ["Al", 0.9406, 0.4515, 0.879], ["O", 0.8666, 0.2856, 0.855], ["Al", 0.1151, 0.3645, 0.8463], ["O", 0.0337, 0.9392, 0.8653], ["O", 0.3089, 0.4582, 0.8461], ["O", 0.8427, 0.6743, 0.652], ["Al", 0.8591, 0.2859, 0.8136], ["O", 0.5003, 0.52, 0.9608], ["O", 0.4345, 0.9484, 0.7383], ["O", 0.4908, 0.0398, 0.6546], ["O", 0.9446, 0.599, 0.8616], ["O", 0.18, 0.1098, 0.815], ["O", 0.7352, 0.02, 0.7335], ["La", 0.3046, 0.8623, 0.6919], ["O", 0.2933, 0.7073, 0.7979], ["Al", 0.6428, 0.3467, 0.7289], ["O", 0.678, 0.3112, 0.9614], ["Al", 0.8587, 0.3089, 0.9427], ["O", 0.5086, 0.3296, 0.7012], ["Al", 0.0146, 0.8869, 0.7456], ["O", 0.0886, 0.8045, 0.9066], ["O", 0.3962, 0.663, 0.9087], ["Al", 0.3397, 0.5369, 0.7418], ["La", 0.7047, 0.5357, 0.9225], ["O", 0.7726, 0.9764, 0.8632], ["O", 0.8579, 0.1589, 0.9163], ["O", 0.8551, 0.4699, 0.7352], ["O", 0.3089, 0.4689, 0.781], ["Al", 0.5056, 0.1725, 0.9433], ["Al", 0.4226, 0.9434, 0.8374], ["O", 0.85, 0.681, 0.9613], ["Al", 0.5545, 0.884, 0.7309], ["O", 0.0868, 0.8121, 0.8243], ["Al", 0.5022, 0.2245, 0.8818], ["O", 0.4905, 0.0155, 0.9634], ["O", 0.4735, 0.5004, 0.654], ["O", 0.3521, 0.9805, 0.8029], ["O", 0.2158, 0.3467, 0.9628], ["O", 0.979, 0.4786, 0.6501], ["O", 0.4674, 0.7187, 0.7529], ["O", 0.8476, 0.4088, 0.9122], ["O", 0.9806, 0.0294, 0.7529], ["O", 0.1673, 0.0957, 0.9189], ["Al", 0.5351, 0.22, 0.673], ["O", 0.7408, 0.6779, 0.8743], ["Al", 0.8419, 0.8627, 0.8776], ["Al", 0.1541, 0.1186, 0.8806], ["La", 0.3259, 0.8385, 0.9225], ["O", 0.6508, 0.3972, 0.8706], ["O", 0.9798, 0.354, 0.6964]]}, "structure_after_r2scan": {"lattice_angstrom": [[9.228, 5.328, 0.0], [-9.228, 5.328, 0.0], [0.0, 0.0, 44.503]], "sites_fractional": [["Si", 0.9919, 0.4949, 0.6136], ["Si", 0.1607, 0.8331, 0.6148], ["Si", 0.9954, 0.9966, 0.616], ["Si", 0.1626, 0.3352, 0.6161], ["Si", 0.3273, 0.6632, 0.6152], ["Si", 0.335, 0.1711, 0.6175], ["Si", 0.4952, 0.4985, 0.6164], ["Si", 0.6589, 0.8247, 0.6176], ["Si", 0.4968, 0.0061, 0.6177], ["Si", 0.6689, 0.3351, 0.6131], ["Si", 0.8297, 0.665, 0.6157], ["Si", 0.8294, 0.1627, 0.6156], ["C", 0.162, 0.6651, 0.602], ["C", 0.3296, 0.0014, 0.6026], ["C", 0.165, 0.1673, 0.6038], ["C", 0.3305, 0.4993, 0.6012], ["C", 0.4952, 0.8349, 0.6038], ["C", 0.4993, 0.3344, 0.6019], ["C", 0.6623, 0.6626, 0.6018], ["C", 0.8277, 0.9949, 0.6029], ["C", 0.6641, 0.1648, 0.6012], ["C", 0.8314, 0.5014, 0.6003], ["C", 0.996, 0.8326, 0.6007], ["C", 0.996, 0.33, 0.6007], ["Si", 0.166, 0.6663, 0.5591], ["Si", 0.3329, 0.0006, 0.5597], ["Si", 0.1666, 0.1667, 0.56], ["Si", 0.333, 0.4999, 0.5591], ["Si", 0.4993, 0.8341, 0.5601], ["Si", 0.4997, 0.3338, 0.5593], ["Si", 0.6658, 0.6656, 0.5595], ["Si", 0.832, 0.9985, 0.5598], ["Si", 0.6659, 0.1655, 0.5591], ["Si", 0.833, 0.5005, 0.5585], ["Si", 0.9991, 0.8333, 0.5589], ["Si", 0.9994, 0.3323, 0.5589], ["C", 0.1667, 0.5, 0.5452], ["C", 0.3333, 0.8333, 0.5452], ["C", 0.1667, 1.0, 0.5452], ["C", 0.3333, 0.3333, 0.5452], ["C", 0.5, 0.6667, 0.5452], ["C", 0.5, 0.1667, 0.5452], ["C", 0.6667, 0.5, 0.5452], ["C", 0.8333, 0.8333, 0.5452], ["C", 0.6667, 1.0, 0.5452], ["C", 0.8333, 0.3333, 0.5452], ["C", 0.0, 0.6667, 0.5452], ["C", 0.0, 0.1667, 0.5452], ["Si", 0.1667, 0.5, 0.5026], ["Si", 0.3333, 0.8333, 0.5026], ["Si", 0.1667, 1.0, 0.5026], ["Si", 0.3333, 0.3333, 0.5026], ["Si", 0.5, 0.6667, 0.5026], ["Si", 0.5, 0.1667, 0.5026], ["Si", 0.6667, 0.5, 0.5026], ["Si", 0.8333, 0.8333, 0.5026], ["Si", 0.6667, 1.0, 0.5026], ["Si", 0.8333, 0.3333, 0.5026], ["Si", 0.0, 0.6667, 0.5026], ["Si", 0.0, 0.1667, 0.5026], ["C", 0.1667, 0.6667, 0.4885], ["C", 0.3333, 0.0, 0.4885], ["C", 0.1667, 0.1667, 0.4885], ["C", 0.3333, 0.5, 0.4885], ["C", 0.5, 0.8333, 0.4885], ["C", 0.5, 0.3333, 0.4885], ["C", 0.6667, 0.6667, 0.4885], ["C", 0.8333, 0.0, 0.4885], ["C", 0.6667, 0.1667, 0.4885], ["C", 0.8333, 0.5, 0.4885], ["C", 0.0, 0.8333, 0.4885], ["C", 0.0, 0.3333, 0.4885], ["Si", 0.1667, 0.6667, 0.446], ["Si", 0.3333, 0.0, 0.446], ["Si", 0.1667, 0.1667, 0.446], ["Si", 0.3333, 0.5, 0.446], ["Si", 0.5, 0.8333, 0.446], ["Si", 0.5, 0.3333, 0.446], ["Si", 0.6667, 0.6667, 0.446], ["Si", 0.8333, 0.0, 0.446], ["Si", 0.6667, 0.1667, 0.446], ["Si", 0.8333, 0.5, 0.446], ["Si", 0.0, 0.8333, 0.446], ["Si", 0.0, 0.3333, 0.446], ["C", 1.0, 0.5, 0.432], ["C", 0.1667, 0.8333, 0.432], ["C", 0.0, 0.0, 0.432], ["C", 0.1667, 0.3333, 0.432], ["C", 0.3333, 0.6667, 0.432], ["C", 0.3333, 0.1667, 0.432], ["C", 0.5, 0.5, 0.432], ["C", 0.6667, 0.8333, 0.432], ["C", 0.5, 1.0, 0.432], ["C", 0.6667, 0.3333, 0.432], ["C", 0.8333, 0.6667, 0.432], ["C", 0.8333, 0.1667, 0.432], ["Si", 1.0, 0.5, 0.3895], ["Si", 0.1667, 0.8333, 0.3895], ["Si", 0.0, 0.0, 0.3895], ["Si", 0.1667, 0.3333, 0.3895], ["Si", 0.3333, 0.6667, 0.3895], ["Si", 0.3333, 0.1667, 0.3895], ["Si", 0.5, 0.5, 0.3895], ["Si", 0.6667, 0.8333, 0.3895], ["Si", 0.5, 1.0, 0.3895], ["Si", 0.6667, 0.3333, 0.3895], ["Si", 0.8333, 0.6667, 0.3895], ["Si", 0.8333, 0.1667, 0.3895], ["C", 0.1667, 0.6667, 0.3753], ["C", 0.3333, 0.0, 0.3753], ["C", 0.1667, 0.1667, 0.3753], ["C", 0.3333, 0.5, 0.3753], ["C", 0.5, 0.8333, 0.3753], ["C", 0.5, 0.3333, 0.3753], ["C", 0.6667, 0.6667, 0.3753], ["C", 0.8333, 0.0, 0.3753], ["C", 0.6667, 0.1667, 0.3753], ["C", 0.8333, 0.5, 0.3753], ["C", 0.0, 0.8333, 0.3753], ["C", 0.0, 0.3333, 0.3753], ["H", 0.1667, 0.6667, 0.3513], ["H", 0.3333, 0.0, 0.3513], ["H", 0.1667, 0.1667, 0.3513], ["H", 0.3333, 0.5, 0.3513], ["H", 0.5, 0.8333, 0.3513], ["H", 0.5, 0.3333, 0.3513], ["H", 0.6667, 0.6667, 0.3513], ["H", 0.8333, 0.0, 0.3513], ["H", 0.6667, 0.1667, 0.3513], ["H", 0.8333, 0.5, 0.3513], ["H", 0.0, 0.8333, 0.3513], ["H", 0.0, 0.3333, 0.3513], ["Si", 0.0018, 0.4938, 0.9986], ["Si", 0.1664, 0.8382, 0.999], ["Si", 0.0006, 0.9994, 0.0016], ["Si", 0.1766, 0.3341, 0.9996], ["Si", 0.3333, 0.6666, 0.0003], ["Si", 0.3377, 0.1661, 0.0016], ["Si", 0.5048, 0.5057, 0.9986], ["Si", 0.6707, 0.8385, 0.9985], ["Si", 0.5001, 1.0, 0.0004], ["Si", 0.672, 0.3309, 0.9999], ["Si", 0.8392, 0.6698, 0.9981], ["Si", 0.8377, 0.165, 0.0037], ["C", 0.1658, 0.6677, 0.0123], ["C", 0.3345, 0.9995, 0.0149], ["C", 0.1702, 0.1661, 0.014], ["C", 0.3379, 0.5022, 0.0143], ["C", 0.5014, 0.8336, 0.0133], ["C", 0.5056, 0.337, 0.013], ["C", 0.6711, 0.6698, 0.0124], ["C", 0.8353, 0.9987, 0.0158], ["C", 0.6687, 0.1657, 0.0149], ["C", 0.8364, 0.5, 0.0126], ["C", 0.0012, 0.8337, 0.0144], ["C", 0.0076, 0.333, 0.0146], ["Si", 0.1659, 0.6668, 0.0557], ["Si", 0.333, 0.9993, 0.0568], ["Si", 0.167, 0.1666, 0.0567], ["Si", 0.3342, 0.5004, 0.0565], ["Si", 0.5004, 0.8333, 0.0561], ["Si", 0.5016, 0.3347, 0.0562], ["Si", 0.6674, 0.6673, 0.0556], ["Si", 0.8333, 0.999, 0.0573], ["Si", 0.6664, 0.1664, 0.057], ["Si", 0.8337, 0.5001, 0.0558], ["Si", 0.9999, 0.8329, 0.0565], ["Si", 0.0023, 0.3338, 0.0567], ["C", 0.1667, 0.5, 0.0706], ["C", 0.3333, 0.8333, 0.0706], ["C", 0.1667, 1.0, 0.0706], ["C", 0.3333, 0.3333, 0.0706], ["C", 0.5, 0.6667, 0.0706], ["C", 0.5, 0.1667, 0.0706], ["C", 0.6667, 0.5, 0.0706], ["C", 0.8333, 0.8333, 0.0706], ["C", 0.6667, 1.0, 0.0706], ["C", 0.8333, 0.3333, 0.0706], ["C", 0.0, 0.6667, 0.0706], ["C", 0.0, 0.1667, 0.0706], ["Si", 0.1667, 0.5, 0.1132], ["Si", 0.3333, 0.8333, 0.1132], ["Si", 0.1667, 1.0, 0.1132], ["Si", 0.3333, 0.3333, 0.1132], ["Si", 0.5, 0.6667, 0.1132], ["Si", 0.5, 0.1667, 0.1132], ["Si", 0.6667, 0.5, 0.1132], ["Si", 0.8333, 0.8333, 0.1132], ["Si", 0.6667, 1.0, 0.1132], ["Si", 0.8333, 0.3333, 0.1132], ["Si", 0.0, 0.6667, 0.1132], ["Si", 0.0, 0.1667, 0.1132], ["C", 0.1667, 0.6667, 0.1273], ["C", 0.3333, 0.0, 0.1273], ["C", 0.1667, 0.1667, 0.1273], ["C", 0.3333, 0.5, 0.1273], ["C", 0.5, 0.8333, 0.1273], ["C", 0.5, 0.3333, 0.1273], ["C", 0.6667, 0.6667, 0.1273], ["C", 0.8333, 0.0, 0.1273], ["C", 0.6667, 0.1667, 0.1273], ["C", 0.8333, 0.5, 0.1273], ["C", 0.0, 0.8333, 0.1273], ["C", 0.0, 0.3333, 0.1273], ["Si", 0.1667, 0.6667, 0.1697], ["Si", 0.3333, 0.0, 0.1697], ["Si", 0.1667, 0.1667, 0.1697], ["Si", 0.3333, 0.5, 0.1697], ["Si", 0.5, 0.8333, 0.1697], ["Si", 0.5, 0.3333, 0.1697], ["Si", 0.6667, 0.6667, 0.1697], ["Si", 0.8333, 0.0, 0.1697], ["Si", 0.6667, 0.1667, 0.1697], ["Si", 0.8333, 0.5, 0.1697], ["Si", 0.0, 0.8333, 0.1697], ["Si", 0.0, 0.3333, 0.1697], ["C", 1.0, 0.5, 0.1838], ["C", 0.1667, 0.8333, 0.1838], ["C", 0.0, 0.0, 0.1838], ["C", 0.1667, 0.3333, 0.1838], ["C", 0.3333, 0.6667, 0.1838], ["C", 0.3333, 0.1667, 0.1838], ["C", 0.5, 0.5, 0.1838], ["C", 0.6667, 0.8333, 0.1838], ["C", 0.5, 1.0, 0.1838], ["C", 0.6667, 0.3333, 0.1838], ["C", 0.8333, 0.6667, 0.1838], ["C", 0.8333, 0.1667, 0.1838], ["Si", 1.0, 0.5, 0.2263], ["Si", 0.1667, 0.8333, 0.2263], ["Si", 0.0, 0.0, 0.2263], ["Si", 0.1667, 0.3333, 0.2263], ["Si", 0.3333, 0.6667, 0.2263], ["Si", 0.3333, 0.1667, 0.2263], ["Si", 0.5, 0.5, 0.2263], ["Si", 0.6667, 0.8333, 0.2263], ["Si", 0.5, 1.0, 0.2263], ["Si", 0.6667, 0.3333, 0.2263], ["Si", 0.8333, 0.6667, 0.2263], ["Si", 0.8333, 0.1667, 0.2263], ["C", 0.1667, 0.6667, 0.2405], ["C", 0.3333, 0.0, 0.2405], ["C", 0.1667, 0.1667, 0.2405], ["C", 0.3333, 0.5, 0.2405], ["C", 0.5, 0.8333, 0.2405], ["C", 0.5, 0.3333, 0.2405], ["C", 0.6667, 0.6667, 0.2405], ["C", 0.8333, 0.0, 0.2405], ["C", 0.6667, 0.1667, 0.2405], ["C", 0.8333, 0.5, 0.2405], ["C", 0.0, 0.8333, 0.2405], ["C", 0.0, 0.3333, 0.2405], ["H", 0.1667, 0.6667, 0.2645], ["H", 0.3333, 0.0, 0.2645], ["H", 0.1667, 0.1667, 0.2645], ["H", 0.3333, 0.5, 0.2645], ["H", 0.5, 0.8333, 0.2645], ["H", 0.5, 0.3333, 0.2645], ["H", 0.6667, 0.6667, 0.2645], ["H", 0.8333, 0.0, 0.2645], ["H", 0.6667, 0.1667, 0.2645], ["H", 0.8333, 0.5, 0.2645], ["H", 0.0, 0.8333, 0.2645], ["H", 0.0, 0.3333, 0.2645], ["O", 0.3867, 0.5125, 0.704], ["La", 0.982, 0.113, 0.6973], ["Al", 0.4829, 0.7338, 0.7934], ["Al", 0.1582, 0.511, 0.7853], ["O", 0.9897, 0.9957, 0.9645], ["O", 0.76, 0.5589, 0.8121], ["O", 0.8241, 0.0977, 0.8019], ["O", 0.0502, 0.3729, 0.8119], ["Al", 0.0368, 0.9282, 0.8245], ["Al", 0.0972, 0.7722, 0.8669], ["O", 0.6539, 0.4618, 0.7598], ["O", 0.1788, 0.8919, 0.7608], ["O", 0.118, 0.4631, 0.8759], ["O", 0.1613, 0.3514, 0.653], ["O", 0.4963, 0.1122, 0.8462], ["Al", 0.3543, 0.5292, 0.9425], ["O", 0.9895, 0.4583, 0.9629], ["O", 0.1423, 0.615, 0.6991], ["Al", 0.3519, 0.1383, 0.8288], ["O", 0.4586, 0.3133, 0.8118], ["Al", 0.7314, 0.9304, 0.8234], ["O", 0.4822, 0.2961, 0.9194], ["Al", 0.8723, 0.1344, 0.8783], ["O", 0.0536, 0.1843, 0.8665], ["O", 0.8793, 0.8936, 0.9161], ["O", 0.8297, 0.1668, 0.6523], ["Al", 0.8238, 0.3076, 0.6722], ["O", 0.286, 0.8244, 0.8647], ["O", 0.691, 0.8432, 0.7839], ["O", 0.1457, 0.8324, 0.6518], ["O", 0.7651, 0.337, 0.795], ["O", 0.8488, 0.8501, 0.8223], ["O", 0.5124, 0.1941, 0.7598], ["Al", 0.1749, 0.7742, 0.7932], ["O", 0.039, 0.5936, 0.7809], ["Al", 0.3672, 0.3461, 0.6847], ["O", 0.3114, 0.6427, 0.6531], ["Al", 0.7394, 0.7016, 0.7953], ["Al", 0.4792, 0.6574, 0.6736], ["O", 0.4947, 0.0783, 0.9084], ["Al", 0.2982, 0.2538, 0.9357], ["O", 0.3271, 0.1785, 0.867], ["Al", 0.9864, 0.8209, 0.6686], ["O", 0.6345, 0.7903, 0.653], ["O", 0.5497, 0.6209, 0.8098], ["O", 0.2071, 0.225, 0.7035], ["Al", 0.5978, 0.3306, 0.7881], ["O", 0.1494, 0.472, 0.7463], ["Al", 0.8511, 0.5401, 0.7726], ["O", 0.6785, 0.2344, 0.6996], ["O", 0.8407, 0.1571, 0.967], ["O", 0.3277, 0.6559, 0.9635], ["Al", 0.3756, 0.0145, 0.7642], ["O", 0.5418, 0.8704, 0.8244], ["O", 0.6859, 0.8644, 0.9623], ["Al", 0.3023, 0.5078, 0.8842], ["Al", 0.404, 0.4449, 0.8124], ["Al", 0.7616, 0.5412, 0.8513], ["O", 0.8773, 0.7259, 0.7674], ["Al", 0.1327, 0.4875, 0.6709], ["O", 0.1616, 0.859, 0.9624], ["Al", 0.8417, 0.0029, 0.9438], ["O", 0.3664, 0.1988, 0.6546], ["O", 0.3533, 0.1701, 0.9646], ["O", 0.3015, 0.3908, 0.9116], ["O", 0.9906, 0.9785, 0.6531], ["O", 0.4852, 0.7948, 0.6968], ["Al", 0.8218, 0.0059, 0.7661], ["Al", 0.043, 0.892, 0.9361], ["Al", 0.0194, 0.4822, 0.7241], ["O", 0.6858, 0.3347, 0.6499], ["O", 0.0176, 0.8557, 0.7065], ["Al", 0.9377, 0.4346, 0.8786], ["O", 0.8627, 0.2681, 0.8552], ["Al", 0.1156, 0.3469, 0.846], ["O", 0.0317, 0.9227, 0.8657], ["O", 0.3089, 0.4426, 0.8462], ["O", 0.8431, 0.6713, 0.6521], ["Al", 0.8562, 0.2685, 0.814], ["O", 0.5007, 0.5149, 0.9609], ["O", 0.4294, 0.9292, 0.739], ["O", 0.4897, 0.0342, 0.6546], ["O", 0.9441, 0.5852, 0.8623], ["O", 0.1789, 0.0929, 0.8157], ["O", 0.7317, 0.004, 0.7339], ["La", 0.3062, 0.853, 0.6916], ["O", 0.2915, 0.6893, 0.7984], ["Al", 0.6424, 0.3363, 0.7288], ["O", 0.6745, 0.309, 0.9618], ["Al", 0.8667, 0.3015, 0.9425], ["O", 0.5083, 0.3221, 0.7014], ["Al", 0.0124, 0.8724, 0.7457], ["O", 0.088, 0.7921, 0.9073], ["O", 0.3902, 0.6516, 0.9086], ["Al", 0.3373, 0.5208, 0.7418], ["La", 0.7075, 0.5233, 0.9233], ["O", 0.7716, 0.9601, 0.8636], ["O", 0.8631, 0.1483, 0.9163], ["O", 0.8535, 0.4576, 0.7358], ["O", 0.3075, 0.4521, 0.7811], ["Al", 0.5057, 0.1668, 0.9437], ["Al", 0.4221, 0.927, 0.8379], ["O", 0.8519, 0.6784, 0.9613], ["Al", 0.5513, 0.8679, 0.7314], ["O", 0.0864, 0.7958, 0.8247], ["Al", 0.5025, 0.2119, 0.8819], ["O", 0.4896, 0.0106, 0.9638], ["O", 0.4742, 0.4953, 0.6538], ["O", 0.3517, 0.9635, 0.8032], ["O", 0.2154, 0.3422, 0.9628], ["O", 0.9793, 0.4747, 0.6505], ["O", 0.4658, 0.7019, 0.7533], ["O", 0.8478, 0.3944, 0.9121], ["O", 0.978, 0.0144, 0.7529], ["O", 0.1669, 0.0841, 0.9191], ["Al", 0.5353, 0.2144, 0.6728], ["O", 0.7402, 0.6628, 0.8749], ["Al", 0.841, 0.8474, 0.8783], ["Al", 0.1531, 0.1024, 0.8807], ["La", 0.3269, 0.8316, 0.9233], ["O", 0.6521, 0.3822, 0.8705], ["O", 0.9786, 0.3459, 0.6966]]}, "definitions": "The barrier for holes is the channel's valence edge less the insulator's, and that for electrons is the insulator's conduction edge less the channel's. By our own rule, the glass's valence edge passes over one filled level for every 20 anions, which in oxides usually puts it 0.2 to 0.7 eV under the highest, and with nitrogen can put it further. Its conduction edge passes over up to as many empty levels that are spread over fewer than ten atoms.", "run_times": ["r²SCAN and HSE06 on the channel's crystal (8 atoms): 8 s on 16 vCPUs (Intel Xeon).", "melt, quench and vibrations of the glass with PET-MAD, 6 runs (120 atoms): 2,777 to 2,895 s each on 4 vCPUs (AMD EPYC).", "r²SCAN relaxation of the glass in the DFT code, 6 runs (120 atoms): 106 to 367 s each on 16 vCPUs (AMD EPYC, Intel Xeon).", "levels of the glass in the DFT code, once with HSE06 and twice with dielectric-dependent PBE0, 6 runs (120 atoms): 172 to 497 s each on 16 vCPUs (AMD EPYC, Intel Xeon).", "melt and quench of the insulator on the channel with PET-MAD, 10 runs (290 atoms): 788 to 1,749 s each on 16 vCPUs (AMD EPYC, Intel Xeon).", "r²SCAN relaxation of the stack in the DFT code, 10 runs (386 atoms): 160 to 285 s each on 16 vCPUs (AMD EPYC, Intel Xeon)."]}